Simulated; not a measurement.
{"formula": "Gd4N2Se3", "space_group": "C2/m", "property": "band gap", "method": {"name": "HSE06, without phonons or spin–orbit coupling", "program": "dft", "known_error": "In our tests on 150 semiconductors to which it gave 1 to 4 eV, HSE06 missed the measured gap by 0.3 eV on average, and was up to about 1 eV too narrow in ionic ones."}, "notes": ["HSE06 with spin–orbit coupling isn't set up here for magnets.", "Coordinates of k are in the reciprocal axes of the conventional cell.", "The remaining notes are on the crystal's structure and ground state.", "r²SCAN can choose the wrong magnetic order, or give one to a crystal that really has none."], "caution": "The crystal's structure or ground state is in some doubt; see the notes after the results.", "values": {"band_gap_eV": 2.18, "gap_type": "indirect", "valence_top_at": "zone-boundary point k = (1, 0, −0.5)", "conduction_bottom_at": "zone-boundary point k = (1, 0, 0)", "least_direct_gap_eV": 2.24, "least_direct_gap_at": "zone-boundary point k = (1, 0, −0.5)", "band_gap_with_spin_orbit_eV": null}, "structure": {"cell": {"a": 13.446, "b": 3.976, "c": 10.41, "beta": 130.22}, "sites": [["Gd", "4i", 0.2461, 0, 0.3612], ["Gd", "4i", 0.442, 0, 0.1501], ["N", "4i", 0.351, 0, 0.6384], ["Se", "2a", 0, 0, 0], ["Se", "4i", 0.1635, 0, 0.7699]], "relaxed_in": "r²SCAN", "starting_structure": "a calculated one, made by putting other elements into a structure from the Materials Project or the Crystallography Open Database and relaxing it with the learned potential PET-OMat"}, "ground_state": {"method": "r²SCAN", "program": "dft", "energy_above_hull_meV_per_atom": 0, "band_gap_eV": 1.65, "magnetic_order": "antiferromagnetic"}, "notes_on_the_results": {"notes": ["The remaining notes are on the crystal's structure and ground state.", "In rougher runs, whose k-points may differ, another magnetic order lies only 2.5 meV per Gd above the one that is given, and has a gap in r²SCAN that is about 0.4 eV narrower."]}, "run_times": {"this_property": ["HSE06 single point with band energies (9 atoms, 40 k-points, bands at 3 k-points, spin-polarised): 63 s on 16 vCPUs (Intel Xeon 6975P-C)."]}}